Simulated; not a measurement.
{"formula": "Na2(NH3)3BC3N3", "space_group": "Cmc2_1", "property": "infrared spectrum", "method": {"name": "r²SCAN+rVV10, from the harmonic vibrations at Γ and the Born charges, with the response to a field in r²SCAN", "program": "dft", "known_error": "In our tests of r²SCAN on 200 measured infrared and Raman lines of 41 crystals, half of the frequencies were within 1.6% and nine in ten within 7%, soft ones worst, but no intensity was compared with a measurement."}, "notes": ["By symmetry, the optical modes are 28A2, seen in Raman spectra alone; and 34A1 + 27B1 + 34B2, seen in both Raman and infrared spectra.", "Only a few kinds of bond are examined in naming a mode's motion, so it may also stretch others.", "The lines are at their harmonic, transverse frequencies, and a negative one is imaginary. Stability away from Γ wasn't calculated. Intensities are areas, averaged over directions and for a mole of the formula as it's written. A relative one has the largest as 100, and is null where symmetry forbids the line. Brackets give the direction of the field that is absorbed. Only the main shares of the kinetic energy are given.", "Harmonic stretches of bonds to H lie several per cent above the real ones.", "The remaining notes are on the crystal's structure and ground state.", "The gap in r²SCAN+rVV10 is typically 20 to 30% too narrow, by our tests."], "caution": "Some of these results are doubtful; see the notes after them.", "structure": {"cell": {"a": 7.863, "b": 10.366, "c": 11.376}, "sites": [["Na", "4a", 0, 0.0269, 0], ["Na", "4a", 0, 0.141, 0.2399], ["B", "4a", 0, 0.2832, 0.8386], ["C", "4a", 0, 0.1703, 0.756], ["C", "8b", 0.1623, 0.3484, 0.8742], ["N", "4a", 0, 0.085, 0.6882], ["N", "4a", 0, 0.373, 0.2126], ["N", "8b", 0.2127, 0.0979, 0.4028], ["N", "8b", 0.2577, 0.1444, 0.0835], ["H", "4a", 0, 0.3773, 0.1233], ["H", "8b", 0.1036, 0.4233, 0.2402], ["H", "8b", 0.163, 0.3612, 0.6543], ["H", "8b", 0.1942, 0.4195, 0.5242], ["H", "8b", 0.2193, 0.267, 0.5482]], "relaxed_in": "r²SCAN+rVV10", "starting_structure": "a calculated one from the Materials Cloud three-dimensional crystals database, as copied in the data set Massive Atomic Diversity"}, "values": {"infrared_active_lines": 95, "strongest_line_cm-1": 2085, "its_intensity_km_per_mol": 1733, "total_intensity_km_per_mol": 6719, "highest_polar_longitudinal_frequency_cm-1": 3554, "lines": [{"frequency_cm-1": -34, "symmetry": "A2", "relative_intensity": null, "raman_active": true, "kinetic_energy": "N 69%, H 30%", "motion": "shifts NH₃ groups"}, {"frequency_cm-1": -31, "symmetry": "B1 (∥ a)", "relative_intensity": 0, "raman_active": true, "kinetic_energy": "N 63%, H 33%", "motion": "shifts NH₃ groups"}, {"frequency_cm-1": 54, "symmetry": "A2", "relative_intensity": null, "raman_active": true, "kinetic_energy": "N 36%, Na 30%, C 17%"}, {"frequency_cm-1": 60, "symmetry": "B1 (∥ a)", "relative_intensity": 0, "raman_active": true, "kinetic_energy": "N 68%, C 16%", "motion": "turns BC₃N₃ groups"}, {"frequency_cm-1": 62, "symmetry": "A2", "relative_intensity": null, "raman_active": true, "kinetic_energy": "N 63%, C 18%", "motion": "turns BC₃N₃ groups"}, {"frequency_cm-1": 66, "symmetry": "B2 (∥ b)", "relative_intensity": 0, "raman_active": true, "kinetic_energy": "N 76%, H 24%", "motion": "shifts NH₃ groups"}, {"frequency_cm-1": 67, "symmetry": "A1 (∥ c)", "relative_intensity": 0, "raman_active": true, "kinetic_energy": "N 70%, H 21%", "motion": "shifts NH₃ groups"}, {"frequency_cm-1": 75, "symmetry": "A2", "relative_intensity": null, "raman_active": true, "kinetic_energy": "N 53%, Na 16%"}, {"frequency_cm-1": 80, "symmetry": "A1 (∥ c)", "relative_intensity": 0, "raman_active": true, "kinetic_energy": "N 42%, Na 25%, C 22%", "motion": "shifts BC₃N₃ groups"}, {"frequency_cm-1": 86, "symmetry": "B2 (∥ b)", "relative_intensity": 0, "raman_active": true, "kinetic_energy": "Na 52%, N 31%"}, {"frequency_cm-1": 89, "symmetry": "A1 (∥ c)", "relative_intensity": 0, "raman_active": true, "kinetic_energy": "N 61%, Na 16%"}, {"frequency_cm-1": 92, "symmetry": "B1 (∥ a)", "relative_intensity": 0, "raman_active": true, "kinetic_energy": "N 60%, H 23%"}, {"frequency_cm-1": 94, "symmetry": "B1 (∥ a)", "relative_intensity": 0, "raman_active": true, "kinetic_energy": "H 35%, Na 34%, N 24%"}, {"frequency_cm-1": 101, "symmetry": "A2", "relative_intensity": null, "raman_active": true, "kinetic_energy": "H 60%, N 24%"}, {"frequency_cm-1": 111, "symmetry": "A2", "relative_intensity": null, "raman_active": true, "kinetic_energy": "N 69%"}, {"frequency_cm-1": 115, "symmetry": "B2 (∥ b)", "relative_intensity": 0, "raman_active": true, "kinetic_energy": "N 35%, Na 33%, C 17%"}, {"frequency_cm-1": 117, "symmetry": "A1 (∥ c)", "relative_intensity": 0, "raman_active": true, "kinetic_energy": "Na 76%, N 15%"}, {"frequency_cm-1": 127, "symmetry": "B2 (∥ b)", "relative_intensity": 0, "raman_active": true, "kinetic_energy": "N 53%, H 24%, Na 17%"}, {"frequency_cm-1": 127, "symmetry": "B1 (∥ a)", "relative_intensity": 2, "raman_active": true, "kinetic_energy": "N 49%, H 38%"}, {"frequency_cm-1": 135, "symmetry": "A1 (∥ c)", "relative_intensity": 1, "raman_active": true, "kinetic_energy": "N 51%, Na 32%"}, {"frequency_cm-1": 140, "symmetry": "B1 (∥ a)", "relative_intensity": 0, "raman_active": true, "kinetic_energy": "N 59%, Na 16%, H 16%"}, {"frequency_cm-1": 148, "symmetry": "B2 (∥ b)", "relative_intensity": 0, "raman_active": true, "kinetic_energy": "N 64%, H 27%", "motion": "shifts NH₃ groups"}, {"frequency_cm-1": 149, "symmetry": "B1 (∥ a)", "relative_intensity": 1, "raman_active": true, "kinetic_energy": "N 50%, H 34%"}, {"frequency_cm-1": 150, "symmetry": "A2", "relative_intensity": null, "raman_active": true, "kinetic_energy": "N 56%, H 34%"}, {"frequency_cm-1": 150, "symmetry": "A1 (∥ c)", "relative_intensity": 0, "raman_active": true, "kinetic_energy": "N 47%, Na 21%, H 17%"}, {"frequency_cm-1": 150, "symmetry": "B2 (∥ b)", "relative_intensity": 1, "raman_active": true, "kinetic_energy": "N 47%, Na 34%"}, {"frequency_cm-1": 158, "symmetry": "A2", "relative_intensity": null, "raman_active": true, "kinetic_energy": "Na 42%, N 41%"}, {"frequency_cm-1": 167, "symmetry": "A1 (∥ c)", "relative_intensity": 1, "raman_active": true, "kinetic_energy": "N 45%, Na 23%, H 22%"}, {"frequency_cm-1": 169, "symmetry": "A2", "relative_intensity": null, "raman_active": true, "kinetic_energy": "N 59%, H 30%"}, {"frequency_cm-1": 174, "symmetry": "B2 (∥ b)", "relative_intensity": 0, "raman_active": true, "kinetic_energy": "N 30%, Na 26%, B 22%"}, {"frequency_cm-1": 175, "symmetry": "B2 (∥ b)", "relative_intensity": 3, "raman_active": true, "kinetic_energy": "N 43%, Na 40%"}, {"frequency_cm-1": 175, "symmetry": "A1 (∥ c)", "relative_intensity": 0, "raman_active": true, "kinetic_energy": "N 48%, B 19%"}, {"frequency_cm-1": 180, "symmetry": "B1 (∥ a)", "relative_intensity": 2, "raman_active": true, "kinetic_energy": "N 60%, H 17%", "motion": "shifts NH₃ groups"}, {"frequency_cm-1": 182, "symmetry": "A2", "relative_intensity": null, "raman_active": true, "kinetic_energy": "N 66%"}, {"frequency_cm-1": 183, "symmetry": "B2 (∥ b)", "relative_intensity": 0, "raman_active": true, "kinetic_energy": "N 48%, Na 18%"}, {"frequency_cm-1": 185, "symmetry": "B1 (∥ a)", "relative_intensity": 2, "raman_active": true, "kinetic_energy": "N 54%, Na 20%, H 19%"}, {"frequency_cm-1": 189, "symmetry": "A1 (∥ c)", "relative_intensity": 1, "raman_active": true, "kinetic_energy": "N 53%, H 22%"}, {"frequency_cm-1": 200, "symmetry": "A2", "relative_intensity": null, "raman_active": true, "kinetic_energy": "H 65%, N 32%", "motion": "turns NH₃ groups"}, {"frequency_cm-1": 205, "symmetry": "B1 (∥ a)", "relative_intensity": 2, "raman_active": true, "kinetic_energy": "H 54%, N 35%"}, {"frequency_cm-1": 210, "symmetry": "B2 (∥ b)", "relative_intensity": 0, "raman_active": true, "kinetic_energy": "N 48%, H 28%"}, {"frequency_cm-1": 210, "symmetry": "A1 (∥ c)", "relative_intensity": 2, "raman_active": true, "kinetic_energy": "N 75%", "motion": "bends BC₃N₃ groups"}, {"frequency_cm-1": 213, "symmetry": "B2 (∥ b)", "relative_intensity": 0, "raman_active": true, "kinetic_energy": "N 67%"}, {"frequency_cm-1": 215, "symmetry": "A1 (∥ c)", "relative_intensity": 0, "raman_active": true, "kinetic_energy": "N 40%, H 37%, Na 22%"}, {"frequency_cm-1": 221, "symmetry": "B2 (∥ b)", "relative_intensity": 0, "raman_active": true, "kinetic_energy": "N 41%, H 30%, B 16%"}, {"frequency_cm-1": 230, "symmetry": "A1 (∥ c)", "relative_intensity": 2, "raman_active": true, "kinetic_energy": "N 43%, B 20%, H 15%"}, {"frequency_cm-1": 237, "symmetry": "A1 (∥ c)", "relative_intensity": 0, "raman_active": true, "kinetic_energy": "Na 57%, N 26%"}, {"frequency_cm-1": 243, "symmetry": "B2 (∥ b)", "relative_intensity": 2, "raman_active": true, "kinetic_energy": "Na 54%, N 36%"}, {"frequency_cm-1": 244, "symmetry": "B1 (∥ a)", "relative_intensity": 2, "raman_active": true, "kinetic_energy": "Na 47%, N 35%"}, {"frequency_cm-1": 246, "symmetry": "A2", "relative_intensity": null, "raman_active": true, "kinetic_energy": "Na 47%, N 36%"}, {"frequency_cm-1": 277, "symmetry": "B2 (∥ b)", "relative_intensity": 0, "raman_active": true, "kinetic_energy": "Na 53%, N 35%"}, {"frequency_cm-1": 277, "symmetry": "A1 (∥ c)", "relative_intensity": 0, "raman_active": true, "kinetic_energy": "Na 51%, N 36%"}, {"frequency_cm-1": 379, "symmetry": "B1 (∥ a)", "relative_intensity": 5, "raman_active": true, "kinetic_energy": "H 84%", "motion": "turns NH₃ groups"}, {"frequency_cm-1": 385, "symmetry": "A2", "relative_intensity": null, "raman_active": true, "kinetic_energy": "H 85%", "motion": "turns NH₃ groups"}, {"frequency_cm-1": 386, "symmetry": "A1 (∥ c)", "relative_intensity": 3, "raman_active": true, "kinetic_energy": "H 89%", "motion": "turns NH₃ groups"}, {"frequency_cm-1": 391, "symmetry": "B2 (∥ b)", "relative_intensity": 10, "raman_active": true, "kinetic_energy": "H 88%", "motion": "turns NH₃ groups"}, {"frequency_cm-1": 393, "symmetry": "A2", "relative_intensity": null, "raman_active": true, "kinetic_energy": "C 57%, H 25%, N 17%", "motion": "bends BC₃N₃ groups"}, {"frequency_cm-1": 398, "symmetry": "B1 (∥ a)", "relative_intensity": 2, "raman_active": true, "kinetic_energy": "C 68%, N 22%", "motion": "bends BC₃N₃ groups"}, {"frequency_cm-1": 417, "symmetry": "A2", "relative_intensity": null, "raman_active": true, "kinetic_energy": "H 63%, C 19%, N 17%", "motion": "turns NH₃ groups"}, {"frequency_cm-1": 419, "symmetry": "B1 (∥ a)", "relative_intensity": 7, "raman_active": true, "kinetic_energy": "H 83%", "motion": "turns NH₃ groups"}, {"frequency_cm-1": 450, "symmetry": "A1 (∥ c)", "relative_intensity": 12, "raman_active": true, "kinetic_energy": "H 83%", "motion": "turns NH₃ groups"}, {"frequency_cm-1": 460, "symmetry": "B2 (∥ b)", "relative_intensity": 13, "raman_active": true, "kinetic_energy": "H 82%", "motion": "turns NH₃ groups"}, {"frequency_cm-1": 465, "symmetry": "B1 (∥ a)", "relative_intensity": 1, "raman_active": true, "kinetic_energy": "H 82%", "motion": "turns NH₃ groups"}, {"frequency_cm-1": 467, "symmetry": "A2", "relative_intensity": null, "raman_active": true, "kinetic_energy": "H 73%", "motion": "turns NH₃ groups"}, {"frequency_cm-1": 483, "symmetry": "A1 (∥ c)", "relative_intensity": 9, "raman_active": true, "kinetic_energy": "H 92%", "motion": "turns NH₃ groups"}, {"frequency_cm-1": 489, "symmetry": "B2 (∥ b)", "relative_intensity": 0, "raman_active": true, "kinetic_energy": "C 62%, H 22%, N 16%", "motion": "bends BC₃N₃ groups"}, {"frequency_cm-1": 492, "symmetry": "B1 (∥ a)", "relative_intensity": 0, "raman_active": true, "kinetic_energy": "C 76%, N 19%", "motion": "bends BC₃N₃ groups"}, {"frequency_cm-1": 495, "symmetry": "A1 (∥ c)", "relative_intensity": 0, "raman_active": true, "kinetic_energy": "C 75%, N 20%", "motion": "bends BC₃N₃ groups"}, {"frequency_cm-1": 499, "symmetry": "A2", "relative_intensity": null, "raman_active": true, "kinetic_energy": "C 64%, H 19%, N 15%", "motion": "bends BC₃N₃ groups"}, {"frequency_cm-1": 509, "symmetry": "B2 (∥ b)", "relative_intensity": 2, "raman_active": true, "kinetic_energy": "H 72%, C 16%", "motion": "turns NH₃ groups"}, {"frequency_cm-1": 562, "symmetry": "A2", "relative_intensity": null, "raman_active": true, "kinetic_energy": "C 82%, N 18%", "motion": "bends BC₃N₃ groups"}, {"frequency_cm-1": 564, "symmetry": "B1 (∥ a)", "relative_intensity": 0, "raman_active": true, "kinetic_energy": "C 80%, N 18%", "motion": "bends BC₃N₃ groups"}, {"frequency_cm-1": 566, "symmetry": "A1 (∥ c)", "relative_intensity": 1, "raman_active": true, "kinetic_energy": "C 53%, B 30%, N 17%", "motion": "bends BC₃N₃ groups"}, {"frequency_cm-1": 572, "symmetry": "B2 (∥ b)", "relative_intensity": 0, "raman_active": true, "kinetic_energy": "C 54%, N 23%, B 21%", "motion": "bends BC₃N₃ groups"}, {"frequency_cm-1": 576, "symmetry": "A1 (∥ c)", "relative_intensity": 0, "raman_active": true, "kinetic_energy": "C 77%, N 20%", "motion": "bends BC₃N₃ groups"}, {"frequency_cm-1": 577, "symmetry": "B2 (∥ b)", "relative_intensity": 0, "raman_active": true, "kinetic_energy": "C 73%, N 15%", "motion": "bends BC₃N₃ groups"}, {"frequency_cm-1": 594, "symmetry": "B2 (∥ b)", "relative_intensity": 0, "raman_active": true, "kinetic_energy": "N 47%, C 42%", "motion": "stretches B–C symmetrically"}, {"frequency_cm-1": 595, "symmetry": "A1 (∥ c)", "relative_intensity": 0, "raman_active": true, "kinetic_energy": "N 48%, C 43%", "motion": "stretches B–C symmetrically"}, {"frequency_cm-1": 1118, "symmetry": "A1 (∥ c)", "relative_intensity": 0, "raman_active": true, "kinetic_energy": "H 85%", "motion": "bends NH₃ groups"}, {"frequency_cm-1": 1119, "symmetry": "B2 (∥ b)", "relative_intensity": 14, "raman_active": true, "kinetic_energy": "H 85%", "motion": "bends NH₃ groups"}, {"frequency_cm-1": 1127, "symmetry": "B1 (∥ a)", "relative_intensity": 0, "raman_active": true, "kinetic_energy": "B 78%, N 16%", "motion": "stretches B–C antisymmetrically"}, {"frequency_cm-1": 1127, "symmetry": "A2", "relative_intensity": null, "raman_active": true, "kinetic_energy": "B 78%, N 16%", "motion": "stretches B–C antisymmetrically"}, {"frequency_cm-1": 1149, "symmetry": "A1 (∥ c)", "relative_intensity": 0, "raman_active": true, "kinetic_energy": "B 79%, N 16%", "motion": "stretches B–C antisymmetrically"}, {"frequency_cm-1": 1150, "symmetry": "B2 (∥ b)", "relative_intensity": 0, "raman_active": true, "kinetic_energy": "B 79%, N 16%", "motion": "stretches B–C antisymmetrically"}, {"frequency_cm-1": 1190, "symmetry": "A2", "relative_intensity": null, "raman_active": true, "kinetic_energy": "H 86%", "motion": "bends NH₃ groups"}, {"frequency_cm-1": 1190, "symmetry": "B1 (∥ a)", "relative_intensity": 13, "raman_active": true, "kinetic_energy": "H 86%", "motion": "bends NH₃ groups"}, {"frequency_cm-1": 1239, "symmetry": "A1 (∥ c)", "relative_intensity": 0, "raman_active": true, "kinetic_energy": "H 86%", "motion": "bends NH₃ groups"}, {"frequency_cm-1": 1240, "symmetry": "B2 (∥ b)", "relative_intensity": 1, "raman_active": true, "kinetic_energy": "H 86%", "motion": "bends NH₃ groups"}, {"frequency_cm-1": 1640, "symmetry": "B1 (∥ a)", "relative_intensity": 0, "raman_active": true, "kinetic_energy": "H 95%", "motion": "bends NH₃ groups"}, {"frequency_cm-1": 1642, "symmetry": "A1 (∥ c)", "relative_intensity": 2, "raman_active": true, "kinetic_energy": "H 94%", "motion": "bends NH₃ groups"}, {"frequency_cm-1": 1643, "symmetry": "A2", "relative_intensity": null, "raman_active": true, "kinetic_energy": "H 94%", "motion": "bends NH₃ groups"}, {"frequency_cm-1": 1644, "symmetry": "B2 (∥ b)", "relative_intensity": 2, "raman_active": true, "kinetic_energy": "H 94%", "motion": "bends NH₃ groups"}, {"frequency_cm-1": 1652, "symmetry": "A2", "relative_intensity": null, "raman_active": true, "kinetic_energy": "H 95%", "motion": "bends NH₃ groups"}, {"frequency_cm-1": 1653, "symmetry": "B1 (∥ a)", "relative_intensity": 2, "raman_active": true, "kinetic_energy": "H 95%", "motion": "bends NH₃ groups"}, {"frequency_cm-1": 1659, "symmetry": "B1 (∥ a)", "relative_intensity": 2, "raman_active": true, "kinetic_energy": "H 95%", "motion": "bends NH₃ groups"}, {"frequency_cm-1": 1659, "symmetry": "A2", "relative_intensity": null, "raman_active": true, "kinetic_energy": "H 95%", "motion": "bends NH₃ groups"}, {"frequency_cm-1": 1661, "symmetry": "A1 (∥ c)", "relative_intensity": 7, "raman_active": true, "kinetic_energy": "H 95%", "motion": "bends NH₃ groups"}, {"frequency_cm-1": 1663, "symmetry": "B2 (∥ b)", "relative_intensity": 0, "raman_active": true, "kinetic_energy": "H 95%", "motion": "bends NH₃ groups"}, {"frequency_cm-1": 1671, "symmetry": "A1 (∥ c)", "relative_intensity": 0, "raman_active": true, "kinetic_energy": "H 95%", "motion": "bends NH₃ groups"}, {"frequency_cm-1": 1673, "symmetry": "B2 (∥ b)", "relative_intensity": 3, "raman_active": true, "kinetic_energy": "H 95%", "motion": "bends NH₃ groups"}, {"frequency_cm-1": 2085, "symmetry": "B1 (∥ a)", "relative_intensity": 100, "raman_active": true, "kinetic_energy": "C 59%, N 39%", "motion": "stretches C–N"}, {"frequency_cm-1": 2086, "symmetry": "A2", "relative_intensity": null, "raman_active": true, "kinetic_energy": "C 59%, N 39%", "motion": "stretches C–N"}, {"frequency_cm-1": 2093, "symmetry": "A1 (∥ c)", "relative_intensity": 38, "raman_active": true, "kinetic_energy": "C 59%, N 39%", "motion": "stretches C–N"}, {"frequency_cm-1": 2109, "symmetry": "B2 (∥ b)", "relative_intensity": 53, "raman_active": true, "kinetic_energy": "C 59%, N 39%", "motion": "stretches C–N"}, {"frequency_cm-1": 2176, "symmetry": "B2 (∥ b)", "relative_intensity": 0, "raman_active": true, "kinetic_energy": "C 60%, N 40%", "motion": "stretches C–N"}, {"frequency_cm-1": 2177, "symmetry": "A1 (∥ c)", "relative_intensity": 0, "raman_active": true, "kinetic_energy": "C 60%, N 40%", "motion": "stretches C–N"}, {"frequency_cm-1": 3394, "symmetry": "A2", "relative_intensity": null, "raman_active": true, "kinetic_energy": "H 97%", "motion": "stretches N–H symmetrically"}, {"frequency_cm-1": 3394, "symmetry": "B1 (∥ a)", "relative_intensity": 2, "raman_active": true, "kinetic_energy": "H 97%", "motion": "stretches N–H symmetrically"}, {"frequency_cm-1": 3401, "symmetry": "A1 (∥ c)", "relative_intensity": 1, "raman_active": true, "kinetic_energy": "H 97%", "motion": "stretches N–H symmetrically"}, {"frequency_cm-1": 3401, "symmetry": "B2 (∥ b)", "relative_intensity": 2, "raman_active": true, "kinetic_energy": "H 97%", "motion": "stretches N–H symmetrically"}, {"frequency_cm-1": 3433, "symmetry": "A1 (∥ c)", "relative_intensity": 0, "raman_active": true, "kinetic_energy": "H 98%", "motion": "stretches N–H symmetrically"}, {"frequency_cm-1": 3433, "symmetry": "B2 (∥ b)", "relative_intensity": 0, "raman_active": true, "kinetic_energy": "H 98%", "motion": "stretches N–H symmetrically"}, {"frequency_cm-1": 3487, "symmetry": "B1 (∥ a)", "relative_intensity": 6, "raman_active": true, "kinetic_energy": "H 92%", "motion": "stretches N–H antisymmetrically"}, {"frequency_cm-1": 3488, "symmetry": "A2", "relative_intensity": null, "raman_active": true, "kinetic_energy": "H 92%", "motion": "stretches N–H antisymmetrically"}, {"frequency_cm-1": 3490, "symmetry": "A1 (∥ c)", "relative_intensity": 25, "raman_active": true, "kinetic_energy": "H 92%", "motion": "stretches N–H antisymmetrically"}, {"frequency_cm-1": 3494, "symmetry": "B2 (∥ b)", "relative_intensity": 0, "raman_active": true, "kinetic_energy": "H 92%", "motion": "stretches N–H antisymmetrically"}, {"frequency_cm-1": 3519, "symmetry": "B2 (∥ b)", "relative_intensity": 9, "raman_active": true, "kinetic_energy": "H 92%", "motion": "stretches N–H antisymmetrically"}, {"frequency_cm-1": 3519, "symmetry": "A1 (∥ c)", "relative_intensity": 0, "raman_active": true, "kinetic_energy": "H 92%", "motion": "stretches N–H antisymmetrically"}, {"frequency_cm-1": 3519, "symmetry": "A2", "relative_intensity": null, "raman_active": true, "kinetic_energy": "H 92%", "motion": "stretches N–H antisymmetrically"}, {"frequency_cm-1": 3519, "symmetry": "B1 (∥ a)", "relative_intensity": 2, "raman_active": true, "kinetic_energy": "H 92%", "motion": "stretches N–H antisymmetrically"}, {"frequency_cm-1": 3551, "symmetry": "A1 (∥ c)", "relative_intensity": 3, "raman_active": true, "kinetic_energy": "H 92%", "motion": "stretches N–H antisymmetrically"}, {"frequency_cm-1": 3552, "symmetry": "B2 (∥ b)", "relative_intensity": 0, "raman_active": true, "kinetic_energy": "H 92%", "motion": "stretches N–H antisymmetrically"}, {"frequency_cm-1": 3554, "symmetry": "B1 (∥ a)", "relative_intensity": 1, "raman_active": true, "kinetic_energy": "H 92%", "motion": "stretches N–H antisymmetrically"}, {"frequency_cm-1": 3554, "symmetry": "A2", "relative_intensity": null, "raman_active": true, "kinetic_energy": "H 92%", "motion": "stretches N–H antisymmetrically"}]}, "ground_state": {"method": "r²SCAN+rVV10", "program": "dft", "energy_above_hull_meV_per_atom": 179, "magnetic_order": "none"}, "notes_on_the_results": {"notes": ["The Born charges, as means over directions and each element's atoms, are 1.19 for Na, −0.84 for B, 0.81 for C, −1.03 for N and 0.25 for H. A line's dipole needn't follow from the mean Born charges, since their principal values run from −0.33 to 2.77 for C and from −2.73 to −0.49 for N.", "The lowest vibration at Γ, at 34i cm⁻¹, is too near zero to tell whether the crystal would distort."]}, "run_times": {"this_property": ["r²SCAN+rVV10 finite-difference Γ-point phonons with their ground state (42 atoms, 32 k-points): 3.9 min on 16 vCPUs (AMD EPYC).", "r²SCAN DFPT permittivity and Born charges with their ground state (42 atoms, 32 k-points, further k-points of its own for the field's response): 16 s on 16 vCPUs (AMD EPYC).", "Together these used 67 vCPU-minutes."]}}